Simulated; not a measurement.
{"formula": "CrBr2", "space_group": "C2/m", "property": "effective masses", "method": {"name": "r²SCAN+U+rVV10 without spin–orbit coupling or phonons, as the bare bands' conductivity masses, averaged over each edge's carriers at 300 K", "program": "The DFT code and BoltzTraP2 26.3.1"}, "notes": ["The layers lie in the ab plane.", "A carrier's mass is the harmonic mean over directions.", "The distance to the next band is the least at one k-point, among the states within 0.1 eV of the edge.", "The masses are averaged over magnetic domains.", "The moments are held in their order, which a real crystal may have lost at 300 K. Another order, even of nearly the same energy, can halve or double a heavy mass.", "Values are capped at 50 mₑ. A heavier mass is only rough, and the interpolation's noise can make it far too light.", "The magnetic cell is 4 times as large as the crystal's primitive cell. That folds the bands, so the next band can be the same one, brought from another wavevector.", "These masses can depend strongly on the U, and with the same U two codes differed by a quarter in one of our tests. Real carriers in such a crystal may hop as small polarons, which are left out.", "The remaining notes are on the crystal's structure and ground state.", "In our tests on five chlorides and bromides, the gap in r²SCAN with a U was up to 1.5 eV too narrow.", "r²SCAN+U+rVV10 can choose the wrong magnetic order, or give one to a crystal that really has none."], "caution": "Some of these results are doubtful; see the notes after them.", "values": {"electron_mass_mₑ": 6.9, "electron_masses_by_direction_mₑ": {"at 25° from the normal to the ab plane": 3.8, "along b": 6.1, "at 25° from a": "over 50"}, "electron_mass_within_layers_mₑ": 9.2, "electron_density_of_states_mass_mₑ": 13, "effective_density_of_conduction_states_at_300_K_per_cm3": 1.1e+21, "distance_to_the_next_conduction_band_of_its_spin_eV": 0.01, "hole_mass_mₑ": 3.7, "hole_masses_by_direction_mₑ": {"at 36° from a": 1.4, "at 36° from the normal to the ab plane": 24, "along b": 32}, "hole_mass_within_layers_mₑ": 3.8, "hole_density_of_states_mass_mₑ": 10, "effective_density_of_valence_states_at_300_K_per_cm3": 8e+20, "distance_to_the_next_valence_band_of_its_spin_eV": 0.0}, "structure": {"cell": {"a": 7.079, "b": 3.64, "c": 6.236, "beta": 94.62}, "sites": [["Cr", "2a", 0, 0, 0], ["Br", "4i", 0.3511, 0, 0.756]], "relaxed_in": "r²SCAN+U+rVV10 (U = 1 eV on Cr)", "starting_structure": "a calculated one from the Materials Project"}, "ground_state": {"method": "r²SCAN+U+rVV10", "program": "dft", "energy_above_hull_meV_per_atom": 0, "magnetic_order": "antiferromagnetic"}, "notes_on_the_results": {"notes": ["Electrons: 3.82 mₑ at 25° from the normal to the ab plane, 6.09 along b and 130 at 25° from a, with a harmonic mean of 6.92. Within the layers the mass runs from 6.09 mₑ along b to 18.8 along a, with a harmonic mean of 9.20. Their density-of-states mass, with all bands and valleys, is 12.7 mₑ. At the edge's own wavevector, the next band of its spin lies 0.15 eV higher. Among the states within 0.1 eV of the edge, that vertical distance falls to about 0.01 eV.", "The gap of these bands, 1.62 eV, is well under HSE06's, 3.17, but HSE06 can overstate the gaps of such compounds, so either may be the nearer.", "The remaining notes are on the crystal's structure and ground state.", "The lowest calculated mixture of competing phases rests on the fitted energy of Cr, with which that metal's compounds are usually off by 0.1 eV for each of its atoms, and seldom by over 0.3. Alloys and other metal-rich compounds of Cr are left out in r²SCAN+U+rVV10, and one of them might lower the mixture.", "In its magnetic order, a distortion shifts atoms by up to 0.02 Å, which is averaged out in the structure that is given."], "on_the_method": {"known_error": "We have no test on magnets or on bands as narrow as its electrons' and holes', whose masses depend strongly on the functional and the U, and whose real carriers often hop as small polarons."}}, "run_times": {"this_property": ["r²SCAN+U+rVV10 single point with band energies, 6 runs (12 atoms, 144 k-points, spin-polarised): from 30 s (bands at 2 k-points) to 93 s (bands at 307 k-points) on 16 vCPUs (AMD EPYC), summing to 5.6 min.", "BoltzTraP2, band interpolation and Boltzmann transport (12 atoms, 8 bands, 635 irreducible k-points): 9 s on 4 vCPUs (AMD EPYC).", "Together these used 91 vCPU-minutes."]}}